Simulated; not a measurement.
{"formula": "Ca4CeN4", "space_group": "C2/m", "property": "lattice thermal conductivity", "of": {"temperature_K": 600}, "method": {"name": "the phonons' Boltzmann equation with three-phonon, four-phonon and isotope scattering, and wave-like tunnelling between branches, on forces from r²SCAN", "program": "The DFT code, phono3py 4.13 and FourPhonon 1.3, with our own scripts for the force constants", "known_error": "In our test of r²SCAN near 300 K on 7 crystals with such strongly damped phonons, it was typically a factor of 1.4 from the measured value, and mostly too low."}, "notes": ["The crystal is taken as perfectly ordered, and any mixing of its elements on one kind of site, as in a solid solution, would usually lower the conductivity, and greatly if their masses differ widely.", "The conductivity is a mean over directions, for the perfect lattice as it is at 0 K, whether or not that survives to this temperature.", "The force constants were fitted to the forces in 158 randomly displaced supercells, with Born charges found by perturbation theory with r²SCAN.", "The strongest bonds set the cubic forces' share, which says little of a loosely held atom.", "The carriers' medians are weighted by the heat that each mode carries, and that of the free path needn't be the product of the other two. These medians follow whichever modes still carry the heat, so more scattering can raise them.", "Branches are counted from the lowest at each wavevector.", "The phonons' mesh has 1,050 wavevectors, and a listed mode's share of the heat is that of all its equivalent wavevectors together. The modes nearest Γ also stand for the longer waves that the mesh misses, so their shares, and those of the lowest frequencies, depend on the mesh.", "Tunnelling between branches is in the conductivity, and is left out of the shares of the heat and of the medians.", "An element's sites are numbered in the order in which the structure lists them.", "Wavevectors q are in the reciprocal axes of the conventional cell."], "caution": "Some of these results are doubtful; see the notes after them.", "structure": {"cell": {"a": 11.791, "b": 3.59, "c": 8.854, "beta": 121.24}, "sites": [["Ca", "4i", 0.2046, 0, 0.8184], ["Ca", "4i", 0.3752, 0, 0.6203], ["Ce", "2a", 0, 0, 0], ["N", "4i", 0.2117, 0, 0.2953], ["N", "4i", 0.417, 0, 0.1]], "relaxed_in": "r²SCAN", "starting_structure": "a calculated one from the Alexandria database"}, "values": {"conductivity_W_per_m_K": 2.3, "conductivity_by_axis_W_per_m_K": {"a": 2.0, "b": 3.1, "c": 2.0}, "principal_conductivities_W_per_m_K": [1.8, 2.0, 3.1], "isotopically_pure_conductivity_W_per_m_K": 2.3, "conductivity_in_100_nm_grains_W_per_m_K": 1.9, "conductivity_by_axis_within_one_100_nm_grain_W_per_m_K": {"a": 1.6, "b": 2.6, "c": 1.5}, "frequency_below_which_heat_is_carried_in_100_nm_grains_cm-1": {"50%": 79, "90%": 251}, "percent_of_heat_by_the_lowest_three_branches_in_100_nm_grains": 68, "lattice_thermal_diffusivity_mm2_per_s": 1.0, "isochoric_heat_capacity_MJ_per_m3_K": 2.24, "heat_carriers": {"median_free_path_nm": 12, "median_speed_km_per_s": 3.3, "median_lifetime_ps": 3.2, "percent_of_heat_capacity_that_carries_half_the_heat": 0.73}, "frequency_below_which_heat_is_carried_cm-1": {"50%": 64, "90%": 219}, "percent_of_heat_by_frequency_cm-1": {"0 to 50": 38, "50 to 100": 32, "100 to 150": 8, "150 to 200": 9, "200 to 250": 4, "250 to 300": 2, "300 to 350": 1, "350 to 400": 2, "over 400": 3}, "percent_of_heat_by_branch": {"1": 20, "2": 33, "3": 22, "4": 3, "5": 2, "6": 2, "7 to 27": 18}, "modes_that_carry_the_most_heat": [{"branch": 2, "at": "q = (0, 1/15, 0)", "equivalent_wavevectors": 2, "frequency_cm-1": 23, "speed_km_per_s": 3.8, "lifetime_ps": 53, "percent_of_heat": 3.9}, {"branch": 2, "at": "q = (1/5, 1/15, −1/7)", "equivalent_wavevectors": 4, "frequency_cm-1": 37, "speed_km_per_s": 4.1, "lifetime_ps": 24, "percent_of_heat": 3.4}, {"branch": 2, "at": "q = (0, 0, 1/7)", "equivalent_wavevectors": 2, "frequency_cm-1": 23, "speed_km_per_s": 3.5, "lifetime_ps": 58, "percent_of_heat": 3.4}, {"branch": 1, "at": "q = (0, 0, 1/7)", "equivalent_wavevectors": 2, "frequency_cm-1": 21, "speed_km_per_s": 3.4, "lifetime_ps": 46, "percent_of_heat": 2.6}, {"branch": 3, "at": "q = (1/5, 0, −1/7)", "equivalent_wavevectors": 2, "frequency_cm-1": 39, "speed_km_per_s": 6.0, "lifetime_ps": 13, "percent_of_heat": 2.1}, {"branch": 1, "at": "q = (1/5, 0, −1/7)", "equivalent_wavevectors": 2, "frequency_cm-1": 19, "speed_km_per_s": 3.2, "lifetime_ps": 42, "percent_of_heat": 2.1}, {"branch": 1, "at": "q = (1/5, 1/15, −1/7)", "equivalent_wavevectors": 4, "frequency_cm-1": 30, "speed_km_per_s": 3.3, "lifetime_ps": 20, "percent_of_heat": 1.9}, {"branch": 3, "at": "q = (0, 1/15, 1/7)", "equivalent_wavevectors": 4, "frequency_cm-1": 56, "speed_km_per_s": 6.2, "lifetime_ps": 5.8, "percent_of_heat": 1.8}], "heat_capacity_weighted_anharmonic_linewidth_percent_of_frequency": 7.3, "cubic_forces_at_classical_thermal_displacements_percent_of_harmonic": 21, "four_phonon_percent_of_heat_carrying_phonons_scattering": 12, "tunnelling_percent_of_conductivity": 21}, "ground_state": {"method": "r²SCAN", "program": "dft", "energy_above_hull_meV_per_atom": 40, "magnetic_order": "none"}, "notes_on_the_results": {"notes": ["The direction of the lowest principal value lies 26° from the normal to b and c.", "The conductivity would be 12% higher without four-phonon scattering, and unchanged in the relaxation-time approximation.", "Our own correction for the longest sound waves, which phono3py's mesh samples poorly, gives 11% of the conductivity.", "The grains' walls are taken to scatter every phonon. The conductivity in grains includes 0.48 W/(m K) of tunnelling, which was calculated again with the walls' scattering added to the modes' widths. The values by axis within one grain include tunnelling.", "Tunnelling isn't calculated again for the mean values without four-phonon scattering and with one isotope of each element, but is held at 0.47 W/(m K).", "By the fitted force constants, the lowest optical mode at Γ is 132 cm⁻¹, moving the atoms mostly along b, with 56% of its kinetic energy on Ce and 38% on Ca (33% on Ca1); and the lowest mode of the waves that double the cell, at q = (0, 0, 1/2), is 55 cm⁻¹, moving the atoms mostly along a, with 55% of its kinetic energy on Ce, 33% on Ca (24% on Ca1) and 12% on N. A mode can be low because its atoms are heavy, so these shares needn't show which atom is held most loosely.", "At 600 K its phonons are strongly damped. Heat then also shifts their frequencies, which is left out, and can change the value by a third or more.", "A separate calculation of its harmonic spectrum, by frozen waves, found no imaginary mode at its own wavevectors.", "The remaining notes are on the crystal's structure and ground state.", "At its size, the gap in r²SCAN is typically 20 to 40% too narrow, by our tests, and can be under half the real one."]}, "run_times": {"this_property": ["Drawing of randomly displaced supercells: 2 s on 4 vCPUs (AMD EPYC).", "r²SCAN single point, 98 runs: from 20 s (27 atoms, 2×2×2 k-mesh) to 72 s (36 atoms, 12 k-points) on 4 vCPUs (Intel Xeon), summing to 67 min.", "r²SCAN single point, 64 runs: from 8 s (45 atoms, 2×2×2 k-mesh) to 27 s (45 atoms, 10 k-points) on 16 vCPUs (Intel Xeon), summing to 18 min.", "r²SCAN DFPT permittivity and Born charges with their ground state (9 atoms, 144 k-points, 192-point k-mesh for the field's response in a reduced basis, 1,680-point k-mesh for the sum of the electric susceptibility): 2.6 min on 16 vCPUs (Intel Xeon).", "phono3py and FourPhonon, phonon Boltzmann transport with three-phonon scattering and randomly sampled four-phonon processes, after a fit of force constants to given forces (9 atoms, 1,050 three-phonon q-points): 4.6 min on 16 vCPUs (AMD EPYC).", "Together these used 11 vCPU-hours."]}}